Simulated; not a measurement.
{"series": "exchange with a surface group, as the face changes (reaction: AsH₂C(CH₃)₃(g) + CH₃* → AsHC(CH₃)₃* + CH₄(g); crystal: GaP; cover of the other sites: none; other atom's group: H; at a surface Ga atom)", "what_changes": "the face", "about": "These values are gathered from the members' own records, and the series may have further members that aren't given here. A pair of members is compared in the methods that have both. The methods disagree on it if two put it in opposite orders, each by more than any stated margin, and it's otherwise too close to tell if one is within that margin. Signs are counted likewise. A percentage is null where the mean size is within the margin. Agreement between methods doesn't show that they're right.", "quantities": [{"quantity": "the barrier from the lowest earlier minimum on the surface to the saddle, in eV", "methods_and_checks": ["Plane-wave PAW DFT on slabs in VASP 6.6.1, with no zero-point terms. A learned potential proposed the structures, r²SCAN+rVV10 converged them, and any other method is a single point on those. This sort of step hasn't been checked against measurements. Where 17 of our saddles' energies from the gas were set against experiments, mostly for small molecules on silicon and metals, r²SCAN+rVV10 was off by 0.38 eV on average (70% of their mean size), and too low in 16. On the same structures the error was 0.30 eV (55%) in rev-vdW-DF2, 0.28 eV (51%) in RPBE. These checks, and any counts of repeated searches, are from calculations in our DFT code, another code. On our DFT code's structures for 81 cases, VASP's barriers and energies differed from that code's by a mean 0.016 eV in r²SCAN+rVV10 (1.4% of their mean size), by 0.009 eV or less in HSE06-D3(BJ) and RPBE (under 1%), and by 0.031 eV in rev-vdW-DF2 (3%). In the 38 quickest of 64 cases that were repeated whole, r²SCAN+rVV10's values differed by a median 0.013 eV (1%). But three of those searches ended with another path or site, and had values up to fourfold, or 1.5 eV, apart. RPBE has no dispersion term, so can put a state that dispersion binds, as it does a large adsorbed molecule, far too high. The methods' agreement is therefore also counted without it."], "members": [{"member": "(001)-2×4 with mixed dimers", "note": "Its own record lists a doubt. It counts from the gas bound at another site.", "r²SCAN+rVV10": 1.84, "HSE06-D3(BJ)": 1.95, "rev-vdW-DF2": 1.77, "RPBE": 1.68}, {"member": "(110)", "r²SCAN+rVV10": 1.17, "HSE06-D3(BJ)": 1.26, "rev-vdW-DF2": 1.14, "RPBE": 1.17}], "agreement": {"margin": 0.03, "all methods but RPBE": {"on_each_member's_sign": {"agree": 2, "disagree": 0}, "on_each_pair's_order": {"agree": 1, "disagree": 0}}, "all methods": {"on_each_member's_sign": {"agree": 2, "disagree": 0}, "on_each_pair's_order": {"agree": 1, "disagree": 0}}, "HSE06-D3(BJ) against r²SCAN+rVV10": {"on_each_member's_sign": {"agree": 2, "disagree": 0}, "on_each_pair's_order": {"agree": 1, "disagree": 0}, "mean_difference": 0.1, "mean_absolute_difference_as_percent_of_the_mean_size": 6.6, "mean_absolute_difference_in_changes_between_members_as_percent_of_their_mean_size": 3.0}, "rev-vdW-DF2 against r²SCAN+rVV10": {"on_each_member's_sign": {"agree": 2, "disagree": 0}, "on_each_pair's_order": {"agree": 1, "disagree": 0}, "mean_difference": -0.05, "mean_absolute_difference_as_percent_of_the_mean_size": 3.3, "mean_absolute_difference_in_changes_between_members_as_percent_of_their_mean_size": 6.0}, "RPBE against r²SCAN+rVV10": {"on_each_member's_sign": {"agree": 2, "disagree": 0}, "on_each_pair's_order": {"agree": 1, "disagree": 0}, "mean_difference": -0.08, "mean_absolute_difference_as_percent_of_the_mean_size": 5.3, "mean_absolute_difference_in_changes_between_members_as_percent_of_their_mean_size": 23.9}}}, {"quantity": "the largest rise on the whole way from the reactants to the products, any desorption included, in eV", "methods_and_checks": ["Plane-wave PAW DFT on slabs in VASP 6.6.1, with no zero-point terms. A learned potential proposed the structures, r²SCAN+rVV10 converged them, and any other method is a single point on those. This sort of step hasn't been checked against measurements. Where 17 of our saddles' energies from the gas were set against experiments, mostly for small molecules on silicon and metals, r²SCAN+rVV10 was off by 0.38 eV on average (70% of their mean size), and too low in 16. On the same structures the error was 0.30 eV (55%) in rev-vdW-DF2, 0.28 eV (51%) in RPBE. These checks, and any counts of repeated searches, are from calculations in our DFT code, another code. On our DFT code's structures for 81 cases, VASP's barriers and energies differed from that code's by a mean 0.016 eV in r²SCAN+rVV10 (1.4% of their mean size), by 0.009 eV or less in HSE06-D3(BJ) and RPBE (under 1%), and by 0.031 eV in rev-vdW-DF2 (3%). In the 38 quickest of 64 cases that were repeated whole, r²SCAN+rVV10's values differed by a median 0.013 eV (1%). But three of those searches ended with another path or site, and had values up to fourfold, or 1.5 eV, apart. RPBE has no dispersion term, so can put a state that dispersion binds, as it does a large adsorbed molecule, far too high. The methods' agreement is therefore also counted without it."], "members": [{"member": "(001)-2×4 with mixed dimers", "note": "Its own record lists a doubt. It counts from the gas bound at another site.", "r²SCAN+rVV10": 1.84, "HSE06-D3(BJ)": 1.95, "rev-vdW-DF2": 1.77, "RPBE": 1.68}, {"member": "(110)", "r²SCAN+rVV10": 1.17, "HSE06-D3(BJ)": 1.26, "rev-vdW-DF2": 1.14, "RPBE": 1.17}], "agreement": {"margin": 0.03, "all methods but RPBE": {"on_each_member's_sign": {"agree": 2, "disagree": 0}, "on_each_pair's_order": {"agree": 1, "disagree": 0}}, "all methods": {"on_each_member's_sign": {"agree": 2, "disagree": 0}, "on_each_pair's_order": {"agree": 1, "disagree": 0}}, "HSE06-D3(BJ) against r²SCAN+rVV10": {"on_each_member's_sign": {"agree": 2, "disagree": 0}, "on_each_pair's_order": {"agree": 1, "disagree": 0}, "mean_difference": 0.1, "mean_absolute_difference_as_percent_of_the_mean_size": 6.6, "mean_absolute_difference_in_changes_between_members_as_percent_of_their_mean_size": 3.0}, "rev-vdW-DF2 against r²SCAN+rVV10": {"on_each_member's_sign": {"agree": 2, "disagree": 0}, "on_each_pair's_order": {"agree": 1, "disagree": 0}, "mean_difference": -0.05, "mean_absolute_difference_as_percent_of_the_mean_size": 3.3, "mean_absolute_difference_in_changes_between_members_as_percent_of_their_mean_size": 6.0}, "RPBE against r²SCAN+rVV10": {"on_each_member's_sign": {"agree": 2, "disagree": 0}, "on_each_pair's_order": {"agree": 1, "disagree": 0}, "mean_difference": -0.08, "mean_absolute_difference_as_percent_of_the_mean_size": 5.3, "mean_absolute_difference_in_changes_between_members_as_percent_of_their_mean_size": 23.9}}}, {"quantity": "the saddle's energy from the gas, in eV", "methods_and_checks": ["Plane-wave PAW DFT on slabs in VASP 6.6.1, with no zero-point terms. A learned potential proposed the structures, r²SCAN+rVV10 converged them, and any other method is a single point on those. This sort of step hasn't been checked against measurements. Where 17 of our saddles' energies from the gas were set against experiments, mostly for small molecules on silicon and metals, r²SCAN+rVV10 was off by 0.38 eV on average (70% of their mean size), and too low in 16. On the same structures the error was 0.30 eV (55%) in rev-vdW-DF2, 0.28 eV (51%) in RPBE. These checks, and any counts of repeated searches, are from calculations in our DFT code, another code. On our DFT code's structures for 81 cases, VASP's barriers and energies differed from that code's by a mean 0.016 eV in r²SCAN+rVV10 (1.4% of their mean size), by 0.009 eV or less in HSE06-D3(BJ) and RPBE (under 1%), and by 0.031 eV in rev-vdW-DF2 (3%). In the 38 quickest of 64 cases that were repeated whole, r²SCAN+rVV10's values differed by a median 0.013 eV (1%). But three of those searches ended with another path or site, and had values up to fourfold, or 1.5 eV, apart. RPBE has no dispersion term, so can put a state that dispersion binds, as it does a large adsorbed molecule, far too high. The methods' agreement is therefore also counted without it."], "members": [{"member": "(001)-2×4 with mixed dimers", "note": "Its own record lists a doubt.", "r²SCAN+rVV10": 0.82, "HSE06-D3(BJ)": 0.75, "rev-vdW-DF2": 0.91, "RPBE": 1.62}, {"member": "(110)", "r²SCAN+rVV10": -0.01, "HSE06-D3(BJ)": -0.15, "rev-vdW-DF2": 0.13, "RPBE": 1.07}], "agreement": {"margin": 0.03, "all methods but RPBE": {"on_each_member's_sign": {"agree": 1, "disagree": 1}, "on_each_pair's_order": {"agree": 1, "disagree": 0}}, "all methods": {"on_each_member's_sign": {"agree": 1, "disagree": 1}, "on_each_pair's_order": {"agree": 1, "disagree": 0}}, "HSE06-D3(BJ) against r²SCAN+rVV10": {"on_each_member's_sign": {"agree": 1, "disagree": 0, "too_close_to_tell": 1}, "on_each_pair's_order": {"agree": 1, "disagree": 0}, "mean_difference": -0.105, "mean_absolute_difference_as_percent_of_the_mean_size": 25.3, "mean_absolute_difference_in_changes_between_members_as_percent_of_their_mean_size": 8.4}, "rev-vdW-DF2 against r²SCAN+rVV10": {"on_each_member's_sign": {"agree": 1, "disagree": 0, "too_close_to_tell": 1}, "on_each_pair's_order": {"agree": 1, "disagree": 0}, "mean_difference": 0.115, "mean_absolute_difference_as_percent_of_the_mean_size": 27.7, "mean_absolute_difference_in_changes_between_members_as_percent_of_their_mean_size": 6.0}, "RPBE against r²SCAN+rVV10": {"on_each_member's_sign": {"agree": 1, "disagree": 0, "too_close_to_tell": 1}, "on_each_pair's_order": {"agree": 1, "disagree": 0}, "mean_difference": 0.94, "mean_absolute_difference_as_percent_of_the_mean_size": 226.5, "mean_absolute_difference_in_changes_between_members_as_percent_of_their_mean_size": 33.7}}}, {"quantity": "the adsorption energy, in eV", "methods_and_checks": ["Plane-wave PAW DFT on slabs in VASP 6.6.1, with no zero-point terms. A learned potential proposed the structures, r²SCAN+rVV10 converged them, and any other method is a single point on those. This sort of step hasn't been checked against measurements. Where 17 of our saddles' energies from the gas were set against experiments, mostly for small molecules on silicon and metals, r²SCAN+rVV10 was off by 0.38 eV on average (70% of their mean size), and too low in 16. On the same structures the error was 0.30 eV (55%) in rev-vdW-DF2, 0.28 eV (51%) in RPBE. These checks, and any counts of repeated searches, are from calculations in our DFT code, another code. On our DFT code's structures for 81 cases, VASP's barriers and energies differed from that code's by a mean 0.016 eV in r²SCAN+rVV10 (1.4% of their mean size), by 0.009 eV or less in HSE06-D3(BJ) and RPBE (under 1%), and by 0.031 eV in rev-vdW-DF2 (3%). In the 38 quickest of 64 cases that were repeated whole, r²SCAN+rVV10's values differed by a median 0.013 eV (1%). But three of those searches ended with another path or site, and had values up to fourfold, or 1.5 eV, apart. RPBE has no dispersion term, so can put a state that dispersion binds, as it does a large adsorbed molecule, far too high. The methods' agreement is therefore also counted without it."], "members": [{"member": "(001)-2×4 with mixed dimers", "note": "Its own record lists a doubt.", "r²SCAN+rVV10": -1.02, "HSE06-D3(BJ)": -1.2, "rev-vdW-DF2": -0.86, "RPBE": -0.06}, {"member": "(110)", "r²SCAN+rVV10": -1.18, "HSE06-D3(BJ)": -1.41, "rev-vdW-DF2": -1.02, "RPBE": -0.1}], "agreement": {"margin": 0.03, "all methods but RPBE": {"on_each_member's_sign": {"agree": 2, "disagree": 0}, "on_each_pair's_order": {"agree": 1, "disagree": 0}}, "all methods": {"on_each_member's_sign": {"agree": 2, "disagree": 0}, "on_each_pair's_order": {"agree": 1, "disagree": 0}}, "HSE06-D3(BJ) against r²SCAN+rVV10": {"on_each_member's_sign": {"agree": 2, "disagree": 0}, "on_each_pair's_order": {"agree": 1, "disagree": 0}, "mean_difference": -0.205, "mean_absolute_difference_as_percent_of_the_mean_size": 18.6, "mean_absolute_difference_in_changes_between_members_as_percent_of_their_mean_size": 31.3}, "rev-vdW-DF2 against r²SCAN+rVV10": {"on_each_member's_sign": {"agree": 2, "disagree": 0}, "on_each_pair's_order": {"agree": 1, "disagree": 0}, "mean_difference": 0.16, "mean_absolute_difference_as_percent_of_the_mean_size": 14.5, "mean_absolute_difference_in_changes_between_members_as_percent_of_their_mean_size": 0.0}, "RPBE against r²SCAN+rVV10": {"on_each_member's_sign": {"agree": 2, "disagree": 0}, "on_each_pair's_order": {"agree": 1, "disagree": 0}, "mean_difference": 1.02, "mean_absolute_difference_as_percent_of_the_mean_size": 92.7, "mean_absolute_difference_in_changes_between_members_as_percent_of_their_mean_size": 75.0}}}, {"quantity": "the reaction energy, in eV", "methods_and_checks": ["Plane-wave PAW DFT on slabs in VASP 6.6.1, with no zero-point terms. A learned potential proposed the structures, r²SCAN+rVV10 converged them, and any other method is a single point on those. This sort of step hasn't been checked against measurements. Where 17 of our saddles' energies from the gas were set against experiments, mostly for small molecules on silicon and metals, r²SCAN+rVV10 was off by 0.38 eV on average (70% of their mean size), and too low in 16. On the same structures the error was 0.30 eV (55%) in rev-vdW-DF2, 0.28 eV (51%) in RPBE. These checks, and any counts of repeated searches, are from calculations in our DFT code, another code. On our DFT code's structures for 81 cases, VASP's barriers and energies differed from that code's by a mean 0.016 eV in r²SCAN+rVV10 (1.4% of their mean size), by 0.009 eV or less in HSE06-D3(BJ) and RPBE (under 1%), and by 0.031 eV in rev-vdW-DF2 (3%). In the 38 quickest of 64 cases that were repeated whole, r²SCAN+rVV10's values differed by a median 0.013 eV (1%). But three of those searches ended with another path or site, and had values up to fourfold, or 1.5 eV, apart. RPBE has no dispersion term, so can put a state that dispersion binds, as it does a large adsorbed molecule, far too high. The methods' agreement is therefore also counted without it."], "members": [{"member": "(001)-2×4 with mixed dimers", "note": "Its own record lists a doubt.", "r²SCAN+rVV10": -1.25, "HSE06-D3(BJ)": -1.37, "rev-vdW-DF2": -1.12, "RPBE": -0.41}, {"member": "(110)", "r²SCAN+rVV10": -0.98, "HSE06-D3(BJ)": -1.11, "rev-vdW-DF2": -0.96, "RPBE": -0.61}], "agreement": {"margin": 0.03, "all methods but RPBE": {"on_each_member's_sign": {"agree": 2, "disagree": 0}, "on_each_pair's_order": {"agree": 1, "disagree": 0}}, "all methods": {"on_each_member's_sign": {"agree": 2, "disagree": 0}, "on_each_pair's_order": {"agree": 0, "disagree": 1}}, "HSE06-D3(BJ) against r²SCAN+rVV10": {"on_each_member's_sign": {"agree": 2, "disagree": 0}, "on_each_pair's_order": {"agree": 1, "disagree": 0}, "mean_difference": -0.125, "mean_absolute_difference_as_percent_of_the_mean_size": 11.2, "mean_absolute_difference_in_changes_between_members_as_percent_of_their_mean_size": 3.7}, "rev-vdW-DF2 against r²SCAN+rVV10": {"on_each_member's_sign": {"agree": 2, "disagree": 0}, "on_each_pair's_order": {"agree": 1, "disagree": 0}, "mean_difference": 0.075, "mean_absolute_difference_as_percent_of_the_mean_size": 6.7, "mean_absolute_difference_in_changes_between_members_as_percent_of_their_mean_size": 40.7}, "RPBE against r²SCAN+rVV10": {"on_each_member's_sign": {"agree": 2, "disagree": 0}, "on_each_pair's_order": {"agree": 0, "disagree": 1}, "mean_difference": 0.605, "mean_absolute_difference_as_percent_of_the_mean_size": 54.3, "mean_absolute_difference_in_changes_between_members_as_percent_of_their_mean_size": 174.1}}}]}